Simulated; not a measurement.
{"formula": "Mn3Ir", "space_group": "Pm-3m", "property": "relaxed structure and ground state", "method": {"name": "MS2", "program": "VASP 6.6.1", "in_general": "The crystal is relaxed with density functional theory in VASP, a plane-wave PAW code, using MS2, a meta-GGA functional, with spin. DFT starts from a learned potential's guess (PET-MAD or PET-OMat) where that lies near the starting structure, and from the starting structure too where the guess goes far. A few collinear magnetic orders are tried wherever a moment survives, and the relaxation keeps the starting symmetry unless such an order lowers it. All this is at 0 K, for perfectly ordered crystals, without zero-point energy, spin–orbit coupling, a Hubbard U or long-range dispersion forces. VASP gives the energies, forces and stresses, and our own optimiser moves the atoms and the cell, with the stress corrected for the finite cutoff. In our tests, runs on one structure settled in states up to 0.17 eV per atom apart, and volumes were up to 8% too small.", "caveats": ["In our tests on magnetic metals, MS2's runs in VASP on one structure settled in states up to 0.17 eV per atom apart."]}, "caution": "Some of these results are doubtful; see the notes after them.", "structure": {"cell": {"a": 3.671}, "sites": [["Mn", "3c", 0, 0.5, 0.5], ["Ir", "1a", 0, 0, 0]], "relaxed_in": "MS2", "starting_structure": "a calculated one from the Alexandria database", "before_relaxation": {"space_group": "Pm-3m", "cell": {"a": 3.694}, "sites": [["Mn", "3c", 0, 0.5, 0.5], ["Ir", "1a", 0, 0, 0]]}}, "values": {"volume_Å3_per_atom": 12.37, "density_g_per_cm3": 11.98, "formation_energy_eV_per_atom": -0.288, "band_gap_eV": 0.0, "magnetic_order": "ferrimagnetic", "net_spin_moment_μB_per_formula_unit": 1.46, "largest_atomic_spin_moment_μB": 3.0}, "notes_on_the_results": {"notes": ["Relaxed Mn₃Ir: space group Pm-3m, 4 atoms in the primitive cell, 12.37 Å³ per atom, 11.98 g/cm³", "Neighbours: Mn has 8 Mn at 2.60 Å and 4 Ir at 2.60 Å [cuboctahedron]. Ir has 12 Mn at 2.60 Å [cuboctahedron]. The shortest Ir–Ir distance is 3.67 Å.", "Formation energy: −0.288 eV per atom, from antiferromagnetic distorted δ-Mn (space group I4/mmm, not its usual form) and fcc Ir (space group Fm-3m).", "Magnetism: ferrimagnetic, with a net moment of 1.46 μB per formula unit (μ₀M = 0.345 T). Spins are opposed in 2/3 of the Mn–Mn pairs at 2.60 Å and in none at 3.67 Å. The moments within atomic spheres, whose radii are about 0.4 of each atom's shortest bond and so grow with it, are Mn 2.17 and −3.00; Ir 0.07 μB.", "This is the lowest state found from 13 collinear starts. On the structure relaxed from parallel spins, rougher runs with fewer k-points give the states these energies in meV per Mn, by the share of Mn–Mn pairs that are opposed: this order (2/3 at 2.56 Å and none at 3.63 Å), −209; 2/3 at 2.56 Å and 1/3 at 3.63 Å, −78; parallel (0.7 μB on Mn), 0; half at 2.56 Å and all at 3.63 Å, +1.8. With each relaxed and with the full k-points, this state lies 223 meV per Mn below parallel spins. The list leaves out further states, from +2.4 up.", "By our own fit to the orders' energies, the Mn–Mn pairs at 2.56 Å favour opposed spins, yet this order has 1/3 of them parallel. So a non-collinear order, which this search leaves out, is likely to be lower.", "This order strains the crystal by up to 0.7%, which is averaged out in the structure above.", "Band gap (MS2): none, so it is a metal. The density of states at the Fermi level, averaged over about 0.1 eV, is 0.62 per eV per atom. Its spin polarisation is 45%, in favour of the minority spin."], "on_the_method": {"caveats": ["Its ground state is ferrimagnetic by opposed spins, unequal in size or number, on sites that are all alike in the starting structure."]}}, "run_times": {"this_calculation": ["VASP, MS2 single point, 17 runs (light settings): from 54 s (4 atoms, 500 k-points) to 12 min (8 atoms, 6×6×6 k-mesh, spin-polarised) on 4 vCPUs, summing to 95 min.", "The learned potential PET-OMat, finite-difference Hessian to precondition DFT's relaxation, 9 runs: from 9 s to 13 s (both of those: 4 atoms) on 4 vCPUs (AMD EPYC), summing to 1.7 min.", "VASP, MS2 relaxation, 9 runs (spin-polarised): from 5.6 min (4 atoms, 500 k-points, 4 steps) to 55 min (4 atoms, 2,178 k-points, 4 steps) on 16 vCPUs, summing to 2.7 h.", "VASP, MS2 single point with band energies (4 atoms, 2,178 k-points, bands at 210 k-points, spin-polarised): 9.8 min on 16 vCPUs (AMD EPYC).", "Together these used 52 vCPU-hours."]}}